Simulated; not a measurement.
{"formula": "Sr6N3I2Cl", "space_group": "P-3m1", "property": "orbital make-up of the electronic states", "method": {"name": "r²SCAN+rVV10, with Löwdin's projections of the states", "program": "our DFT code", "known_error": "In our tests on 61 crystals, our DFT code and VASP agreed within 0.05 eV on a centre and 1 point on a share nine times in ten, but another choice of orbitals often changes a share by 10 to 60% of itself, and typically moves a centre by 0.1 eV, or by 0.3 for an early metal's d and 0.7 for a metal's p."}, "notes": ["Our DFT code projects the states on free atoms' orbitals, made orthogonal by Löwdin's method, and our own script averages over energy, so counts and shares are approximate.", "A shell's centre is the mean energy of the middle 80% of its filled states, over all its element's atoms, and its marks are the means around their 10% and 90% points. Its count includes its share of the bonds, so a formally empty shell has one too.", "What a shell has below the lowest energy that is counted, as in the 2s bands of N, O and F, is left out, so its count can be short.", "Energies are from the valence-band top, and states are counted down to −12 eV. A shell may have gaps between its marks, so its centre is a mean and needn't be a level. Weight in a distant band can pull a mark far out, and the centre too.", "The shares of the highest filled and the lowest empty state are means over any states that are degenerate with them. Those within 0.3 eV can differ, since a flatter band nearby can outweigh that state.", "The rest of the states lies in shells that aren't named, such as most elements' outer s, or in no orbital, as between the atoms. Most metals' empty p shells aren't projected on, so their neighbours' counts and shares take in part of that weight.", "The empty d shell of Sr is projected on for the shares, and not for the counts.", "The d shell of Sr is wide enough to take in part of the neighbours' states, so its weight in the filled states can be too high.", "These states are calculated without spin–orbit coupling, which would split I 5p.", "The remaining notes are on the crystal's structure and ground state.", "The gap in r²SCAN+rVV10 is typically 20 to 30% too narrow, by our tests."], "structure": {"cell": {"a": 3.956, "c": 22.364}, "sites": [["Sr", "2c", 0, 0, 0.287], ["Sr", "2d", "1/3", "2/3", 0.059], ["Sr", "2d", "1/3", "2/3", 0.595], ["N", "1a", 0, 0, 0], ["N", "2d", "1/3", "2/3", 0.3461], ["I", "2d", "1/3", "2/3", 0.8271], ["Cl", "1b", 0, 0, 0.5]], "relaxed_in": "r²SCAN+rVV10", "starting_structure": "a calculated one, made by putting other elements into a structure from the Materials Project or the Crystallography Open Database and relaxing it with the learned potential PET-OMat"}, "values": {"filled_shells": {"N 2p": {"electrons_per_atom": 4.9, "centre_eV": -0.33, "lower_mark_eV": -0.8, "upper_mark_eV": 0.0}, "I 5p": {"electrons_per_atom": 5.7, "centre_eV": -3.31, "lower_mark_eV": -4.3, "upper_mark_eV": -1.9}, "Cl 3p": {"electrons_per_atom": 5.7, "centre_eV": -4.96, "lower_mark_eV": -5.4, "upper_mark_eV": -4.4}}, "shares_within_0.3_eV_of_the_valence_band_top_percent": {"N 2p": 75, "Sr 4d": 20, "I 5p": 1, "the rest": 5}, "shares_within_0.3_eV_of_the_conduction_band_bottom_percent": {"Sr 4d": 91, "N 2p": 1, "the rest": 7}, "shares_of_the_highest_filled_state_percent": {"N 2p": 82, "Sr 4d": 11, "the rest": 6}, "shares_of_the_lowest_empty_state_percent": {"Sr 4d": 93, "the rest": 7}}, "ground_state": {"method": "r²SCAN+rVV10", "program": "our DFT code", "energy_above_hull_meV_per_atom": 4, "magnetic_order": "none"}, "run_times": {"this_property": ["Our DFT code, r²SCAN+rVV10 single point with density of states, 2 runs (12 atoms, 192 k-points, 768-point k-mesh for the density of states): 23 to 26 s each on 16 vCPUs (Intel Xeon).", "Of these, the runs added for the analysis of the shells (methods run: r²SCAN+rVV10) used 6.1 vCPU-minutes.", "Of these, the runs added for the analysis of the band edges (methods run: r²SCAN+rVV10) used 6.9 vCPU-minutes.", "A calculation may also rest on runs that weren't added for it."]}}